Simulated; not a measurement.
{"formula": "ScZrFeCo", "space_group": "P4mm", "property": "relaxed structure and formation energy", "method": {"name": "r²SCAN", "program": "dft", "known_error": "On magnetic metals in our tests, it missed measured formation enthalpies by 0.08 eV per atom and volumes by 2% on average. Its competing phases and elements may have used any of our builds. Put on one zero, their energies agreed within 0.13 meV per atom in nine of ten, but about one magnetic run in fifty ended in another state."}, "notes": ["A learned potential took the relaxation's first steps, and DFT finished it. No distortion of lower symmetry was looked for, except any that an order of spins or orbitals brings, so the crystal may be unstable against one.", "The hull is built from a list of measured and predicted phases of these elements, in the same method. Most of those were relaxed by a learned potential and then loosely by DFT, which in a few left the potential's cell as it was.", "In our tests the cohesive energies of 22 transition metals missed by 0.4 eV per atom on average, and a compound carries its elements' errors in proportion.", "The states at the Fermi level are averaged over about 0.1 eV.", "Our list of phases has no other structure of this formula, so none was compared.", "r²SCAN puts the magnetic metals Cr, Fe and Co too low in energy beside many of their compounds, so one that has been made can seem unstable, most of all where that element is among its competing phases. In our tests, the formation energies of CoSb, Co₂P, Zr₂Co, HfCo₂, FeGe, FeSi and Cr₃Si lay about 0.1 to 0.2 eV per atom above measured ones, but those of Pt's alloys with Cr or Fe (CrPt₃, FePt, FePt₃ and Fe₃Pt) lay about as far below.", "r²SCAN can give a metal moments that are too large, or that the real one lacks, and can choose the wrong order."], "structure": {"cell": {"a": 3.189, "c": 6.274}, "sites": [["Sc", "1a", 0, 0, 0], ["Zr", "1a", 0, 0, 0.4937], ["Fe", "1b", 0.5, 0.5, 0.2578], ["Co", "1b", 0.5, 0.5, 0.7426]], "relaxed_in": "r²SCAN", "before_relaxation": {"source": "a calculated one from the Alexandria database", "space_group": "P4mm", "cell": {"a": 3.161, "c": 6.252}, "sites": [["Sc", "1a", 0, 0, 0], ["Zr", "1a", 0, 0, 0.4972], ["Fe", "1b", 0.5, 0.5, 0.2548], ["Co", "1b", 0.5, 0.5, 0.7448]]}}, "values": {"formation_energy_eV_per_atom": -0.149, "energy_above_hull_meV_per_atom": 104, "cohesive_energy_eV_per_atom": 4.93, "band_gap_eV": 0.0, "states_at_fermi_level_per_eV_per_atom": 0.41, "unenhanced_sommerfeld_coefficient_mJ_per_K2_per_mol_of_atoms": 0.96, "density_g_per_cm3": 6.53, "volume_Å3_per_atom": 15.95, "magnetic_order": "ferrimagnetic", "kind_of_order_is_decided_in_this_method": true, "net_moment_μB_per_formula_unit": 0.04, "dimensions_of_bonding": 3, "is_polar": true, "nearest_neighbours_Å": {"Zr–Fe": 2.7, "Zr–Co": 2.74, "Sc–Co": 2.77}, "neighbours": {"Sc": "4 Co at 2.77 Å, 4 Fe at 2.78 Å, 2 Zr at 3.10 and 3.18 Å and 4 Sc at 3.19 Å", "Zr": "4 Fe at 2.70 Å, 4 Co at 2.74 Å, 2 Sc at 3.10 and 3.18 Å and 4 Zr at 3.19 Å", "Fe": "4 Zr at 2.70 Å, 4 Sc at 2.78 Å, 2 Co at 3.04 and 3.23 Å and 4 Fe at 3.19 Å", "Co": "4 Zr at 2.74 Å, 4 Sc at 2.77 Å, 2 Fe at 3.04 and 3.23 Å and 4 Co at 3.19 Å"}, "lowest_mixture_of_other_formulas": [{"formula": "ScZrCo2", "space_group": "Fm-3m", "share_of_atoms": 0.5, "formation_energy_eV_per_atom": -0.344, "structure_is_from": "the Materials Project"}, {"formula": "ScZrFe4", "space_group": "F-43m", "share_of_atoms": 0.375, "formation_energy_eV_per_atom": -0.211, "structure_is_from": "the Materials Project"}, {"formula": "ScZr8", "space_group": "P6/mmm", "share_of_atoms": 0.07, "formation_energy_eV_per_atom": -0.02, "structure_is_by_analogy": true}, {"formula": "Sc", "share_of_atoms": 0.055}], "energy_above_that_mixture_meV_per_atom": 104}, "notes_on_the_results": {"notes": ["The formation energy is relative to hcp Sc (ferromagnetic in r²SCAN, unlike the real metal; the moments lower that metal by about 40 meV per Sc atom), ω-Zr (lower in r²SCAN than its usual form), ferromagnetic bcc Fe and ferromagnetic fcc Co (lower in r²SCAN than its usual form)."]}, "run_times": {"relaxation_and_ground_state": ["The learned potential PET-OMat, first guess at the structure, which DFT may not use (4 atoms): 8 s on 4 vCPUs (AMD EPYC).", "r²SCAN single point, 2 runs (4 atoms, spin-polarised): 15 s (576 k-points, light settings) and 58 s (150 k-points) on 4 vCPUs (AMD EPYC).", "r²SCAN relaxation, 2 runs (4 atoms, spin-polarised): 32 s (576 k-points, 7 steps) and 41 s (512 k-points, 9 steps) on 4 vCPUs (AMD EPYC).", "r²SCAN relaxation, 5 runs (spin-polarised): from 23 s (8 atoms, 300 k-points, 6 steps) to 58 s (8 atoms, 1,728 k-points, 3 steps) on 16 vCPUs (AMD EPYC), summing to 3.0 min.", "r²SCAN single point, 19 runs (light settings): from 7 s (4 atoms, 648 k-points, spin-polarised) to 66 s (8 atoms, 324 k-points, spin-polarised) on 4 vCPUs (AMD EPYC), summing to 7.4 min.", "r²SCAN single point (8 atoms, 1,728 k-points, spin-polarised): 56 s on 16 vCPUs (AMD EPYC).", "r²SCAN single point with band energies (4 atoms, 3,456 k-points, bands at 306 k-points, spin-polarised): 22 s on 16 vCPUs (AMD EPYC).", "Together these used 1.8 vCPU-hours."]}}